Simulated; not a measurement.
{"formula": "Hf2ZnAl2", "space_group": "C2/m", "property": "electric field gradients and quadrupole couplings", "method": {"name": "r²SCAN", "program": "dft", "known_error": "In our tests on 74 crystals, 83 quadrupole couplings of various elements lay typically 10% from the measured ones, and within 25% four times in five, though small ones can be far off."}, "notes": ["The gradients are for atoms at rest. Vzz is the tensor's principal value of largest size. A coupling is the size of eQVzz/h, for the isotope's tabulated quadrupole moment Q (Stone, IAEA, INDC(NDS)-0833, 2021). A site's number counts its element's sites in the structure's order.", "Spin–orbit coupling is left out, which can move the gradients at and beside Hf. In our tests it moved some heavy elements' by next to nothing, and Bi's in Bi₂Se₃ by over half."], "caution": "Some of these results are doubtful; see the notes after them.", "structure": {"cell": {"a": 10.017, "b": 4.083, "c": 9.684, "beta": 115.45}, "sites": [["Hf", "4i", 0.0036, 0, 0.3274], ["Hf", "4i", 0.1803, 0, 0.1001], ["Zn", "4i", 0.2851, 0, 0.6704], ["Al", "4i", 0.3557, 0, 0.4338], ["Al", "4i", 0.4663, 0, 0.1135]], "relaxed_in": "r²SCAN", "starting_structure": "a calculated one from the Alexandria database"}, "values": {"sites": {"Hf1": {"Vzz_1e21_V_per_m2": -16.3, "asymmetry": 0.07, "isotope": "177Hf", "quadrupole_coupling_size_MHz": 1330, "highest_NQR_line_MHz": 285}, "Hf2": {"Vzz_1e21_V_per_m2": 13.1, "asymmetry": 0.76, "isotope": "177Hf", "quadrupole_coupling_size_MHz": 1066, "highest_NQR_line_MHz": 214}, "Zn": {"Vzz_1e21_V_per_m2": 3.29, "asymmetry": 0.29, "isotope": "67Zn", "quadrupole_coupling_size_MHz": 9.71, "highest_NQR_line_MHz": 2.87}, "Al1": {"Vzz_1e21_V_per_m2": 1.81, "asymmetry": 0.16, "Vzz_axis": "at 75° to its shortest bond (to Zn)", "isotope": "27Al", "quadrupole_coupling_size_MHz": 6.42, "highest_NQR_line_MHz": 1.92}, "Al2": {"Vzz_1e21_V_per_m2": 0.9, "asymmetry": 0.93, "Vzz_axis": "at 39° to its shortest bond (to Zn)", "isotope": "27Al", "quadrupole_coupling_size_MHz": 3.18, "highest_NQR_line_MHz": 0.851}}}, "ground_state": {"method": "r²SCAN", "program": "dft", "energy_above_hull_meV_per_atom": 71, "magnetic_order": "none"}, "notes_on_the_results": {"notes": ["By Löwdin's projections, Al1's p orbital along the axis of Vzz holds 0.86 electrons, and the two across it 0.97 each on average; Al2's p orbital along the axis of Vzz holds 0.84 electrons, and the two across it 0.91 each on average. These counts move charge from anions to cations, so they compare only between sites with like neighbours, and to about 0.03 electron. In our tests an imbalance of under 0.2 electron followed the gradient poorly.", "At Hf1, Hf2 and Zn, a coarser mesh of k-points may change the gradient by up to a quarter, or by 0.04 × 10²¹ V/m² where it is small.", "Where the asymmetry is near 1, Vzz's sign and axis say little.", "The remaining notes are on the crystal's structure and ground state.", "The crystal's relaxation moved far from the starting structure."]}, "run_times": {"this_property": ["r²SCAN single point with electric field gradients, 2 runs (10 atoms): 26 s (1,080 k-points) and 39 s (2,240 k-points) on 16 vCPUs (AMD EPYC).", "r²SCAN single point (10 atoms, 540 k-points): 18 s on 16 vCPUs (AMD EPYC).", "Together these used 22 vCPU-minutes."]}}